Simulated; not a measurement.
{"formula": "YAsO4", "space_group": "I4_1/amd", "property": "the band gap in the modified Becke–Johnson potential, a semilocal stand-in for a hybrid", "method": {"name": "the mBJ potential, starting from the crystal as relaxed in r²SCAN", "program": "VASP 6.6.1", "run_in": "mBJ", "in_general": "Tran and Blaha's potential (2009) is made for gaps. It is self-consistent on the ground state's structure and magnetic order, without spin–orbit coupling. In our tests against measured gaps, it erred by 0.2 eV without bias for 29 common s–p semiconductors, where r²SCAN was 0.55 too low. mBJ averaged 0.7 too low for wide-gap insulators, 0.4 for empty d shells and 1.3 for copper(I). Open d shells can be far off. VASP gives the potential and its levels, and our own scripts find the band edges.", "caveats": ["The authors of mBJ fitted its two parameters to the measured band gaps of 23 solids, and this crystal may have been among them."]}, "values": {"band_gap_in_mBJ_in_eV": 6.23, "excess_of_the_least_direct_gap_over_the_band_gap_in_mBJ_in_eV": 0}, "structure": {"origin_choice": 2, "cell": {"a": 7.067, "c": 6.297}, "sites": [["Y", "4a", 0, 0.75, 0.125], ["As", "4b", 0, 0.25, 0.375], ["O", "16h", 0, 0.0686, 0.2008]], "relaxed_in": "r²SCAN", "starting_structure": "a calculated one from the Materials Project"}, "notes_on_the_results": {"notes": ["Band gap in mBJ, by VASP, on the structure that r²SCAN gave: 6.23 eV, direct, at Γ.", "The potential's strength c, which follows from the cell's mean of |∇ρ|/ρ, is 1.43. Becke and Johnson's own potential has c = 1.", "Band gap in r²SCAN itself, by our DFT code in the ground state: 4.87 eV, direct, at Γ."]}, "run_times": {"this_calculation": ["VASP, mBJ ground state and band-edge search (12 atoms, 4×4×4 k-mesh): 97 s on 16 vCPUs (Intel Xeon)."]}}